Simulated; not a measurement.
{"formula": "Cu6GeNbS8", "space_group": "P6_3mc", "property": "electric field gradients and quadrupole couplings", "method": {"name": "r²SCAN", "program": "dft", "known_error": "In our tests on 74 crystals, 83 quadrupole couplings of various elements lay typically 10% from the measured ones, and within 25% four times in five, though small ones can be far off."}, "notes": ["The gradients are for atoms at rest. Vzz is the tensor's principal value of largest size. A coupling is the size of eQVzz/h, for the isotope's tabulated quadrupole moment Q (Stone, IAEA, INDC(NDS)-0833, 2021). A site's number counts its element's sites in the structure's order."], "caution": "Some of these results are doubtful; see the notes after them.", "structure": {"cell": {"a": 7.506, "c": 12.412}, "sites": [["Cu", "6c", 0.1598, 0.8402, 0], ["Cu", "6c", 0.4954, 0.5046, 0.2459], ["Ge", "2a", 0, 0, 0.2468], ["Nb", "2b", "1/3", "2/3", 0.8743], ["S", "2a", 0, 0, 0.4285], ["S", "2b", "1/3", "2/3", 0.6882], ["S", "6c", 0.1645, 0.8355, 0.183], ["S", "6c", 0.5008, 0.4992, 0.9356]], "relaxed_in": "r²SCAN", "starting_structure": "a guess, made by putting other elements into another crystal's structure, and relaxing or resizing it with learned potentials"}, "values": {"sites": {"Cu1": {"Vzz_1e21_V_per_m2": -3.16, "asymmetry": 0.69, "Vzz_axis": "at 43° to its shortest bond (to S)", "isotope": "63Cu", "quadrupole_coupling_size_MHz": 16.8, "highest_NQR_line_MHz": 9.05}, "Cu2": {"Vzz_1e21_V_per_m2": -2.93, "asymmetry": 0.45, "Vzz_axis": "at right angles to c", "isotope": "63Cu", "quadrupole_coupling_size_MHz": 15.6, "highest_NQR_line_MHz": 8.04}, "Ge": {"Vzz_1e21_V_per_m2": -0.3, "asymmetry": 0.0, "isotope": "73Ge", "quadrupole_coupling_size_MHz": 1.42, "highest_NQR_line_MHz": 0.237}, "Nb": {"Vzz_1e21_V_per_m2": 0.45, "asymmetry": 0.0, "isotope": "93Nb", "quadrupole_coupling_size_MHz": 3.48, "highest_NQR_line_MHz": 0.58}, "S1": {"Vzz_1e21_V_per_m2": 13.4, "asymmetry": 0.0, "isotope": "33S", "quadrupole_coupling_size_MHz": 22.4, "highest_NQR_line_MHz": 11.2}, "S2": {"Vzz_1e21_V_per_m2": -4.36, "asymmetry": 0.0, "isotope": "33S", "quadrupole_coupling_size_MHz": 7.32, "highest_NQR_line_MHz": 3.66}, "S3": {"Vzz_1e21_V_per_m2": 13.0, "asymmetry": 0.06, "isotope": "33S", "quadrupole_coupling_size_MHz": 21.9, "highest_NQR_line_MHz": 10.9}, "S4": {"Vzz_1e21_V_per_m2": -4.62, "asymmetry": 0.11, "isotope": "33S", "quadrupole_coupling_size_MHz": 7.76, "highest_NQR_line_MHz": 3.89}}}, "ground_state": {"method": "r²SCAN", "program": "dft", "energy_above_hull_meV_per_atom": 21, "magnetic_order": "none"}, "notes_on_the_results": {"notes": ["By Löwdin's projections, Cu1's d orbitals hold 9.71 electrons, and dxy + dx²−y² − (dxz + dyz)/2 − dz² is −0.02, with z along the axis of Vzz; Cu2's d orbitals hold 9.71 electrons, and dxy + dx²−y² − (dxz + dyz)/2 − dz² is −0.03, with z along the axis of Vzz. These counts move charge from anions to cations, so they compare only between sites with like neighbours, and to about 0.03 electron. A positive imbalance makes Vzz more positive, but uneven p orbitals, which aren't counted, often outweigh it.", "At Ge, Nb, S1, S2, S3 and S4, a coarser mesh of k-points may change the gradient by up to a quarter, or by 0.04 × 10²¹ V/m² where it is small.", "The remaining notes are on the crystal's structure and ground state.", "The ground state's Fermi level lies about 0.3 eV below a gap of about 1.0 eV, with 2 holes between them for every 32 atoms."]}, "run_times": {"this_property": ["r²SCAN single point with electric field gradients, 2 runs (32 atoms): 30 s (144 k-points) and 48 s (245 k-points) on 16 vCPUs (AMD EPYC).", "r²SCAN single point (32 atoms, 196 k-points): 58 s on 16 vCPUs (AMD EPYC).", "Together these used 36 vCPU-minutes."]}}